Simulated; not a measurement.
{"formula": "Ca3NBr3", "space_group": "P2_1/m", "property": "relaxed structure and formation energy", "method": {"name": "r²SCAN+rVV10", "program": "dft"}, "notes": ["A learned potential took the relaxation's first steps, and DFT finished it. No distortion of lower symmetry was looked for, except any that an order of spins or orbitals brings, so the crystal may be unstable against one.", "The hull is built from a list of measured and predicted phases of these elements, in the same method. Most of those were relaxed by a learned potential and then loosely by DFT, which in a few left the potential's cell as it was.", "A label such as Ca1 counts that element's sites, in the structure's order.", "The formation energy is relative to fcc Ca, N₂ molecules and solid Br₂.", "Our list of phases has no other structure of this formula, so none was compared.", "The gap in r²SCAN+rVV10 is typically 20 to 30% too narrow, by our tests."], "structure": {"cell": {"a": 8.034, "b": 3.838, "c": 11.034, "beta": 92.66}, "sites": [["Ca", "2e", 0.0847, 0.25, 0.3972], ["Ca", "2e", 0.1247, 0.25, 0.8428], ["Ca", "2e", 0.6795, 0.25, 0.3749], ["N", "2e", 0.1209, 0.25, 0.6218], ["Br", "2e", 0.1334, 0.25, 0.1266], ["Br", "2e", 0.6214, 0.25, 0.6305], ["Br", "2e", 0.6197, 0.25, 0.1206]], "relaxed_in": "r²SCAN+rVV10", "before_relaxation": {"source": "a calculated one from the Alexandria database", "space_group": "P2_1/m", "cell": {"a": 8.22, "b": 3.892, "c": 11.279, "beta": 92.63}, "sites": [["Ca", "2e", 0.0846, 0.25, 0.3985], ["Ca", "2e", 0.1219, 0.25, 0.8373], ["Ca", "2e", 0.6843, 0.25, 0.3772], ["N", "2e", 0.1194, 0.25, 0.6197], ["Br", "2e", 0.1284, 0.25, 0.1293], ["Br", "2e", 0.6217, 0.25, 0.6277], ["Br", "2e", 0.6273, 0.25, 0.1257]]}}, "values": {"formation_energy_eV_per_atom": -1.925, "energy_above_hull_meV_per_atom": 22, "cohesive_energy_eV_per_atom": 4.19, "band_gap_eV": 2.95, "gap_is_direct": false, "least_direct_gap_eV": 2.98, "density_g_per_cm3": 3.65, "volume_Å3_per_atom": 24.28, "magnetic_order": "none", "dimensions_of_bonding": 3, "is_polar": false, "nearest_neighbours_Å": {"Ca–N": 2.44, "Ca–Br": 2.83}, "neighbours": {"Ca1": "3 N (1 at 2.48 and 2 at 2.53 Å) and 3 Br (1 at 3.03 and 2 at 3.07 Å) [CaN₃Br₃ octahedron, angles 77 to 98°]", "Ca2": "1 N at 2.44 Å and 5 Br (2 at 2.83, 2 at 2.86 and 1 at 3.13 Å) [CaNBr₅ octahedron, uneven bonds, angles 82 to 98°]", "Ca3": "2 N at 2.50 Å (100° apart) and 4 Br (1 at 2.83, 1 at 2.88 and 2 at 3.09 Å) [CaN₂Br₄ octahedron, angles 77 to 100°]", "N": "6 Ca at 2.44 to 2.53 Å", "Br1": "4 Ca (2 at 2.86, 1 at 3.03 and 1 at 3.13 Å)", "Br2": "5 Ca (1 at 2.88, 2 at 3.07 and 2 at 3.09 Å)", "Br3": "3 Ca at 2.83 Å"}, "shortest_distances_of_other_pairs_Å": {"Ca–Ca": 3.25}, "lowest_mixture_of_other_formulas": [{"formula": "Ca2NBr", "space_group": "R-3m", "share_of_atoms": 0.571, "formation_energy_eV_per_atom": -1.684, "structure_is_from": "the Materials Project"}, {"formula": "CaBr2", "space_group": "R-3m", "share_of_atoms": 0.429, "formation_energy_eV_per_atom": -2.298, "structure_is_from": "Alexandria"}], "energy_above_that_mixture_meV_per_atom": 22}, "notes_on_the_results": {"notes": ["Through its 3 N and 3 Br, Ca1 shares edges with 10 Ca, and corners with 6 Ca (Ca–N/Br–Ca 171 to 176°). Through its 1 N and 5 Br, Ca2 shares edges with 8 Ca, and corners with 2 Ca (Ca–N/Br–Ca 171 to 174°). Through its 2 N and 4 Br, Ca3 shares edges with 10 Ca, and corners with 4 Ca (Ca–N/Br–Ca 173 to 176°).", "The CaBr₂ in the mixture lies 7 meV per atom below a measured form, which is in space group Pnnm (COD 4031227).", "The relaxed crystal is itself among the listed phases, one from Alexandria.", "No moments survive from a start with parallel spins.", "The band gap is indirect, from the zone-boundary point k = (0, 0.5, 0) to Γ. The least direct gap lies at Γ. Here k is in the reciprocal axes of the conventional cell."], "on_the_method": {"known_error": "On compounds with a large volume per atom in our tests, it missed measured formation enthalpies by 0.06 eV per atom and volumes by 1.7% on average. Its competing phases and elements may have used any of our builds. Put on one zero, their energies agreed within 0.13 meV per atom in nine of ten, but about one magnetic run in fifty ended in another state."}}, "run_times": {"relaxation_and_ground_state": ["The learned potential PET-MAD, first guess at the structure, which DFT may not use (14 atoms): 31 s on 4 vCPUs (AMD EPYC).", "r²SCAN+rVV10 single point, 2 runs (14 atoms): 14 s (120 k-points) and 19 s (24 k-points, spin-polarised) on 4 vCPUs (Intel Xeon).", "r²SCAN+rVV10 relaxation (14 atoms, 24 k-points, 5 steps): 18 s on 4 vCPUs (Intel Xeon).", "r²SCAN+rVV10 single point with band energies (14 atoms, 24 k-points, bands at 87 k-points): 8 s on 16 vCPUs (AMD EPYC).", "r²SCAN+rVV10 single point with band energies (14 atoms, 24 k-points, bands at 21 k-points): 10 s on 4 vCPUs (Intel Xeon 6975P-C).", "Together these used 8.3 vCPU-minutes."]}}